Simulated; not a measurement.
{"formula": "CuSn(BO3)2", "space_group": "P-1", "property": "relaxed structure and formation energy", "method": {"name": "r²SCAN", "program": "dft", "known_error": "On oxides and halides in our tests, it missed measured formation enthalpies by 0.07 eV per atom and volumes by 1% on average. Its competing phases and elements may have used any of our builds. Put on one zero, their energies agreed within 0.13 meV per atom in nine of ten, but about one magnetic run in fifty ended in another state."}, "notes": ["A learned potential took the relaxation's first steps, and DFT finished it. No distortion of lower symmetry was looked for, except any that an order of spins or orbitals brings, so the crystal may be unstable against one.", "The values with spin–orbit coupling rest on a further run, with no atom moved and the spins started along c. All the others leave it out.", "The hull is built from a list of measured and predicted phases of these elements, in the same method. Most of those were relaxed by a learned potential and then loosely by DFT, which in a few left the potential's cell as it was.", "In our tests the cohesive energies of 22 transition metals missed by 0.4 eV per atom on average, and a compound carries its elements' errors in proportion.", "A label such as O1 counts that element's sites, in the structure's order.", "Our list of phases has no other structure of this formula, so none was compared.", "Its gap is called direct or indirect in the zone of the magnetic cell, which is twice as large as the crystal's primitive cell and folds its bands.", "r²SCAN can choose the wrong magnetic order, or give one to a crystal that really has none."], "caution": "Some of these results are doubtful; see the notes after them.", "values": {"formation_energy_eV_per_atom": -1.977, "energy_above_hull_meV_per_atom": 47, "cohesive_energy_eV_per_atom": 5.64, "band_gap_eV": 1.36, "gap_is_direct": false, "least_direct_gap_eV": 1.4, "density_g_per_cm3": 5.15, "volume_Å3_per_atom": 9.67, "magnetic_order": "antiferromagnetic", "kind_of_order_is_decided_in_this_method": true, "net_moment_μB_per_formula_unit": 0.0, "formation_energy_with_spin_orbit_eV_per_atom": -1.975, "band_gap_with_spin_orbit_eV": 1.35, "dimensions_of_bonding": 3, "is_polar": false, "nearest_neighbours_Å": {"B–O": 1.36, "Cu–O": 2.0, "Sn–O": 2.02}, "neighbours": {"Cu": "6 O (4 at 2.00 and 2 at 2.40 Å) [CuO₆ octahedron, uneven bonds, angles 85 to 95°]", "Sn": "6 O (2 at 2.02, 2 at 2.09 and 2 at 2.10 Å) [SnO₆ octahedron]", "B": "3 O (1 at 1.36, 1 at 1.38 and 1 at 1.39 Å)", "O1": "1 B at 1.39 Å, 1 Cu at 2.00 Å and 1 Sn at 2.10 Å", "O2": "1 B at 1.38 Å, 1 Cu at 2.00 Å and 1 Sn at 2.09 Å", "O3": "1 B at 1.36 Å, 1 Sn at 2.02 Å (B–O–Sn 121°) and 1 Cu at 2.40 Å"}, "shortest_distances_of_other_pairs_Å": {"Cu–Sn": 3.59}, "lowest_mixture_of_other_formulas": [{"formula": "CuB2O4", "space_group": "I-42d", "share_of_atoms": 0.7, "formation_energy_eV_per_atom": -2.092, "structure_is_from": "the Materials Project"}, {"formula": "SnO2", "space_group": "P4_2/mnm", "share_of_atoms": 0.3, "formation_energy_eV_per_atom": -1.869, "structure_is_from": "the Materials Project"}], "energy_above_that_mixture_meV_per_atom": 47}, "structure": {"cell": {"a": 4.659, "b": 4.694, "c": 5.507, "alpha": 88.98, "beta": 67.45, "gamma": 62.44}, "sites": [["Cu", "1a", 0, 0, 0], ["Sn", "1g", 0, 0.5, 0.5], ["B", "2i", 0.4774, 0.7758, 0.2542], ["O", "2i", 0.1989, 0.0619, 0.246], ["O", "2i", 0.2225, 0.2277, 0.7488], ["O", "2i", 0.4592, 0.4949, 0.2686]], "relaxed_in": "r²SCAN", "before_relaxation": {"source": "a calculated one from the Alexandria database", "space_group": "P-1", "cell": {"a": 4.708, "b": 4.755, "c": 5.579, "alpha": 88.75, "beta": 67.73, "gamma": 62.81}, "sites": [["Cu", "1a", 0, 0, 0], ["Sn", "1g", 0, 0.5, 0.5], ["B", "2i", 0.4734, 0.7805, 0.2559], ["O", "2i", 0.1992, 0.0636, 0.2459], ["O", "2i", 0.2264, 0.2244, 0.7481], ["O", "2i", 0.4545, 0.5015, 0.2707]]}}, "notes_on_the_results": {"notes": ["Through its 6 O, Cu shares corners with 6 Sn and 6 B. Through its 6 O, Sn shares corners with 6 Cu and 6 B. Through its 3 O, B shares corners with 3 Cu and 3 Sn.", "The formation energy is relative to fcc Cu, grey Sn, α-rhombohedral B and O₂ molecules.", "Without a U, the gap in r²SCAN of a compound with moments on an open d shell can be several times too narrow."]}, "run_times": {"relaxation_and_ground_state": ["The learned potential PET-MAD, first guess at the structure, which DFT may not use (10 atoms): 15 s on 4 vCPUs (AMD EPYC).", "r²SCAN single point, 8 runs (10 atoms): from 7 s (100 k-points, light settings) to 13 s (120 k-points, spin-polarised, light settings) on 4 vCPUs (AMD EPYC), summing to 86 s.", "r²SCAN single point, 9 runs (spin-polarised): from 6 s (20 atoms, 60 k-points, light settings) to 18 s (20 atoms, 216 k-points) on 16 vCPUs, summing to 91 s.", "r²SCAN relaxation (10 atoms, 100 k-points, spin-polarised, 6 steps): 12 s on 16 vCPUs (AMD EPYC).", "r²SCAN single point with band energies, 4 runs (20 atoms, spin-polarised): from 8 s (36 k-points, bands at 16 k-points) to 41 s (216 k-points, bands at 197 k-points) on 16 vCPUs (AMD EPYC), summing to 92 s.", "r²SCAN+SOC single point with band energies (20 atoms, 36 k-points, bands at 16 k-points): 79 s on 16 vCPUs (AMD EPYC).", "Together these used 80 vCPU-minutes."]}}